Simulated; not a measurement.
{"formula": "La3FeWO6S3", "space_group": "P6_3/m", "property": "effective masses", "method": {"name": "r²SCAN without spin–orbit coupling or phonons, as the bare bands' conductivity masses, averaged over each edge's carriers at 300 K", "program": "The DFT code and BoltzTraP2 26.3.1"}, "notes": ["A carrier's mass is the harmonic mean over directions.", "The distance to the next band is the least at one k-point, among the states within 0.1 eV of the edge.", "Spin–orbit coupling on its heavy atoms can change the masses markedly.", "The moments are held in their order, which a real crystal may have lost at 300 K. Another order, even of nearly the same energy, can halve or double a heavy mass.", "Values are capped at 50 mₑ. A heavier mass is only rough, and the interpolation's noise can make it far too light.", "The remaining notes are on the crystal's structure and ground state.", "r²SCAN can choose the wrong magnetic order, or give one to a crystal that really has none."], "caution": "Some of these results are doubtful; see the notes after them.", "values": {"electron_mass_mₑ": 5.7, "electron_masses_by_direction_mₑ": {"in the ab plane": "over 50", "along c": 2.0}, "electron_density_of_states_mass_mₑ": 12, "effective_density_of_conduction_states_at_300_K_per_cm3": 1e+21, "conduction_bottom_at": "A", "distance_to_the_next_conduction_band_of_its_spin_eV": 0.0, "hole_mass_mₑ": 3.3, "hole_masses_by_direction_mₑ": {"in the ab plane": 15, "along c": 1.3}, "hole_density_of_states_mass_mₑ": 8.5, "effective_density_of_valence_states_at_300_K_per_cm3": 6.2e+20, "valence_top_at": "L", "distance_to_the_next_valence_band_of_its_spin_eV": 0.0}, "structure": {"cell": {"a": 9.465, "c": 5.545}, "sites": [["La", "6h", 0.4082, 0.089, 0.25], ["Fe", "2b", 0, 0, 0], ["W", "2c", "1/3", "2/3", 0.25], ["O", "12i", 0.1633, 0.5285, 0.0262], ["S", "6h", 0.045, 0.8171, 0.25]], "relaxed_in": "r²SCAN", "starting_structure": "a calculated one from the Open Quantum Materials Database"}, "ground_state": {"method": "r²SCAN", "program": "dft", "energy_above_hull_meV_per_atom": 0, "magnetic_order": "antiferromagnetic"}, "notes_on_the_results": {"notes": ["The conduction band comes within 0.02 eV of its bottom at L too.", "Electrons, whose edge lies at A: 120 mₑ in the ab plane and 1.97 along c, with a harmonic mean of 5.72. Their band comes within 0.02 eV of that edge at L, where the gap counts as direct. Their density-of-states mass, with all bands and valleys, is 12.0 mₑ. Two bands of one spin meet at the edge, to within 5 meV.", "HSE06 puts the conduction bottom at L, so the electrons' masses may differ from these.", "HSE06 puts the valence top at Γ, so the holes' masses may differ from these.", "The gap of these bands, 0.98 eV, is well under HSE06's, 2.04, but HSE06 can overstate the gaps of such compounds, so either may be the nearer.", "The remaining notes are on the crystal's structure and ground state.", "Without a U, the gap in r²SCAN of a compound with moments on an open d shell can be several times too narrow."], "on_the_method": {"known_error": "We have no test on magnets or on bands as narrow as its electrons' and holes', whose masses depend strongly on the functional, and whose real carriers often hop as small polarons."}}, "run_times": {"this_property": ["r²SCAN single point with band energies, 6 runs (28 atoms, 112 k-points, spin-polarised): from 25 s (bands at 8 k-points) to 2.5 min (bands at 320 k-points) on 16 vCPUs (AMD EPYC), summing to 8.4 min.", "BoltzTraP2, band interpolation and Boltzmann transport (28 atoms, 12 bands, 543 irreducible k-points): 29 s on 4 vCPUs (AMD EPYC).", "Together these used 2.3 vCPU-hours."]}}